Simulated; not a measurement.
{"formula": "MnPd6In5", "space_group": "Cmmm", "property": "electric field gradients and quadrupole couplings", "method": {"name": "r²SCAN", "program": "dft", "known_error": "In our tests on 74 crystals, none a known magnet or with a U, 83 quadrupole couplings lay typically 10% from the measured ones, but small ones can be far off, and in four salts with nearly degenerate d orbitals Fe's Mössbauer splittings were mostly 1.6 to 3 times too large."}, "notes": ["Spin–orbit coupling is left out, which can move the gradients at and beside In. In our tests it moved some heavy elements' by next to nothing, and Bi's in Bi₂Se₃ by over half.", "The gradients are those of the magnetic state, whose order, uneven filling of the orbitals or slight distortion can give a site a gradient or an asymmetry that the structure's symmetry forbids. An NQR line leaves out the hyperfine field of that order, which would split it.", "The remaining notes are on the crystal's structure and ground state.", "r²SCAN can give a metal moments that are too large, or that the real one lacks, and can choose the wrong order."], "caution": "Some of these results are doubtful; see the notes after them.", "values": {"sites": null}, "structure": {"cell": {"a": 4.571, "b": 13.703, "c": 6.533}, "sites": [["Mn", "2a", 0, 0, 0], ["Pd", "4l", 0, 0.5, 0.2497], ["Pd", "8n", 0, 0.1652, 0.2459], ["In", "2d", 0, 0, 0.5], ["In", "4i", 0, 0.3373, 0], ["In", "4j", 0, 0.3328, 0.5]], "relaxed_in": "r²SCAN", "starting_structure": "a calculated one from the Alexandria database"}, "ground_state": {"method": "r²SCAN", "program": "dft", "energy_above_hull_meV_per_atom": 5, "magnetic_order": "ferromagnetic"}, "notes_on_the_results": {"notes": ["The gradients are for atoms at rest. Vzz is the tensor's principal value of largest size, in 10²¹ V/m², and η its asymmetry. C_Q is the size of eQVzz/h, for ¹¹⁵In, which has spin 9/2 and Q = +772 mb (Stone, IAEA, INDC(NDS)-0833, 2021). A site's number counts its element's sites in the structure's order. None is given as a value, since a gradient at In didn't settle.", "At In1, Vzz = −4.38 along c and η = 0.14, so ¹¹⁵In has C_Q = 81.8 MHz and its highest NQR line at 13.6 MHz. A coarser mesh of k-points changes it by 6%.", "At In2, Vzz = +2.15 along c and η = 0.66, so ¹¹⁵In has C_Q = 40.2 MHz and its highest NQR line at 6.45 MHz. A coarser mesh of k-points changes it by 9%.", "The gradient at In3 didn't settle, since its Vzz of about −0.33 changes by 0.10 on a coarser mesh of k-points.", "By Löwdin's projections, In1's p orbital along the axis of Vzz holds 0.88 electrons, and the two across it 0.71 each on average; In2's p orbital along the axis of Vzz holds 0.71 electrons, and the two across it 0.79 each on average. These counts move charge from anions to cations, so they compare only between sites with like neighbours, and to about 0.03 electron. In our tests an imbalance of under 0.2 electron followed the gradient poorly.", "Vzz at other sites: Mn +0.42, Pd1 −0.54, Pd2 −0.32 (with η = 0.83, so of unsure sign). Vzz at Pd is unsure, since it changes much with the k-points.", "At another element's site that isn't called unsure, a coarser mesh of k-points may change the gradient by up to a quarter, or by 0.04 × 10²¹ V/m² where it is small."]}, "run_times": {"this_property": ["r²SCAN single point with electric field gradients, 2 runs (12 atoms, spin-polarised): 42 s (432 k-points) and 1.7 min (900 k-points) on 16 vCPUs (AMD EPYC).", "r²SCAN single point (12 atoms, 432 k-points, spin-polarised): 46 s on 16 vCPUs (AMD EPYC).", "Together these used 50 vCPU-minutes."]}}